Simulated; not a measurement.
{"formula": "Ba8Ag3Au", "space_group": "R-3m", "property": "one free layer's structure and bands, and the energy to peel it off the crystal", "method": {"name": "r²SCAN+rVV10", "program": "dft", "known_error": "In our tests its exfoliation energies lay within the wide scatter of measurements for three crystals and 35% under the one measurement for a fourth, and of gapless layers only graphene has been compared, whose work function it put 0.3 eV too low."}, "notes": ["The layer's values leave out spin–orbit coupling.", "The layer was relaxed with about 14 Å of vacuum between its images, keeping its symmetry, and wasn't tested for distortions or unstable vibrations. Its cell is converged to about 0.3% by its stress, with any steps made between relaxations in fixed cells.", "The space group and the ground state are the bulk crystal's, as are the sizes of the errors in the later notes, though their warnings about the method hold for the layer too.", "The remaining notes are on the crystal's structure and ground state.", "r²SCAN+rVV10 can give a metal moments that are too large, or that the real one lacks, and can choose the wrong order."], "caution": "Some of these results are doubtful; see the notes after them.", "structure": {"free_layer": {"layer_group_in_its_standard_setting": "p-3m1", "cell": {"a": 9.682, "b": 9.682, "gamma": 120.0}, "columns": ["element", "x", "y", "height_Å"], "atoms": [["Ba", 0.6667, 0.3333, -1.746], ["Ba", 0.1638, 0.3276, -1.716], ["Ba", 0.1638, 0.8362, -1.716], ["Ba", 0.6724, 0.8362, -1.716], ["Ba", 0.3276, 0.1638, 1.716], ["Ba", 0.8362, 0.1638, 1.716], ["Ba", 0.8362, 0.6724, 1.716], ["Ba", 0.3333, 0.6667, 1.746], ["Ag", 0.0, 0.5, 0.0], ["Ag", 0.5, 0.0, 0.0], ["Ag", 0.5, 0.5, 0.0], ["Au", 0.0, 0.0, 0.0]], "relaxed_in": "r²SCAN+rVV10"}, "bulk_crystal": {"cell": {"a": 9.564, "c": 22.463}, "sites": [["Ba", "6c", 0, 0, 0.2486], ["Ba", "18h", 0.1635, 0.8365, 0.5809], ["Ag", "9d", 0.5, 0, 0.5], ["Au", "3b", 0, 0, 0.5]], "relaxed_in": "r²SCAN+rVV10", "starting_structure": "a calculated one from the Alexandria database"}}, "values": {"exfoliation_energy_meV_per_Å2": 31.0, "exfoliation_energy_meV_per_atom": 205, "layer_band_gap_eV": 0.0, "layer_states_at_fermi_level_per_eV_per_atom": 0.76, "layer_work_function_eV": 2.55, "layer_magnetic_order": null, "layer_thickness_between_outermost_nuclei_Å": 3.49, "layer_strain_when_freed_percent": 1.2, "layer_spacing_in_the_crystal_Å": 7.49, "shortest_contact_between_layers_Å": 4.69}, "ground_state": {"method": "r²SCAN+rVV10", "program": "dft", "energy_above_hull_meV_per_atom": 58, "magnetic_order": "ferromagnetic", "kind_of_order_is_decided_in_this_method": false}, "notes_on_the_results": {"notes": ["Those differ slightly, which adds to the error of any difference between the runs, and can by itself fail a check.", "The crystal's moments died in the free layer, and its values are without them. But its runs passed through a lower state on the way, so it may well be magnetic, and no order is given.", "The shortest contact between the crystal's layers is Ba–Ba, which may be partly a chemical bond, unlike those in the van der Waals crystals of our tests."]}, "run_times": {"this_property": ["r²SCAN+rVV10 single point, 11 runs (12 atoms, 324 k-points, spin-polarised): 70 s to 7.6 min each on 16 vCPUs, summing to 40 min.", "r²SCAN+rVV10 single point, 4 runs (12 atoms, 36 k-points, spin-polarised, cell with vacuum): 59 s to 4.4 min each on 16 vCPUs, summing to 9.7 min.", "r²SCAN+rVV10 single point (12 atoms, 36 k-points, cell with vacuum): 70 s on 4 vCPUs (Intel Xeon).", "r²SCAN+rVV10 relaxation in a fixed cell, 3 runs (12 atoms, 36 k-points, cell with vacuum): from 41 s to 1.7 min (both of those: 3 steps) on 16 vCPUs, summing to 3.8 min.", "r²SCAN+rVV10 single point with band energies (12 atoms, 36 k-points, bands at 46 k-points, cell with vacuum): 47 s on 16 vCPUs (AMD EPYC).", "Together these used 15 vCPU-hours."]}}